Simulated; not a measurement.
{"formula": "C8H10ClNO3", "space_group": "P-1", "property": "spin–orbit splittings at the band edges", "method": {"name": "r²SCAN with spin–orbit coupling", "program": "dft", "known_error": "In our tests on 11 semiconductors with no atom heavier than tellurium, r²SCAN's split-off energies were typically 5% under the measured ones (in Carrier and Wei, arXiv:cond-mat/0403409), while its gaps are usually too narrow, and its spin splittings have had only one test against measurement (Sakano et al., arXiv:1205.3005)."}, "notes": ["The bands, and so the gap, were made self-consistent with spin–orbit coupling, with no atom moved.", "The crystal has an inversion, which with time reversal keeps every level twofold, so no band's spins are split.", "Coordinates of k are in the reciprocal axes of the conventional cell.", "The remaining notes are on the crystal's structure and ground state.", "In a crystal of molecules, the gap in r²SCAN+rVV10 was typically 35 to 45% narrower than by G₀W₀ in our tests."], "structure": {"cell": {"a": 6.503, "b": 7.968, "c": 9.609, "alpha": 70.55, "beta": 75.28, "gamma": 69.31}, "sites": [["C", "2i", 0.2215, 0.4115, 0.3656], ["C", "2i", 0.2322, 0.6928, 0.9701], ["C", "2i", 0.2278, 0.2357, 0.4569], ["C", "2i", 0.2312, 0.8824, 0.8798], ["C", "2i", 0.227, 0.4502, 0.2119], ["C", "2i", 0.2224, 0.6373, 0.1189], ["C", "2i", 0.2395, 0.3054, 0.1548], ["C", "2i", 0.2456, 0.1323, 0.2508], ["H", "2i", 0.2113, 0.5193, 0.4143], ["H", "2i", 0.2418, 0.6008, 0.9055], ["H", "2i", 0.2233, 0.1967, 0.5764], ["H", "2i", 0.2126, 0.7356, 0.1776], ["H", "2i", 0.2462, 0.9666, 0.4645], ["H", "2i", 0.2473, 0.3257, 0.0365], ["H", "2i", 0.2574, 0.0144, 0.2141], ["H", "2i", 0.2658, 0.1101, 0.8806], ["H", "2i", 0.2858, 0.6455, 0.5879], ["H", "2i", 0.4093, 0.6955, 0.4246], ["O", "2i", 0.2143, 0.935, 0.7472], ["O", "2i", 0.2543, 0.9892, 0.9526], ["O", "2i", 0.2734, 0.739, 0.4921], ["N", "2i", 0.2399, 0.1016, 0.3978], ["Cl", "2i", 0.3307, 0.3565, 0.7513]], "relaxed_in": "r²SCAN+rVV10", "starting_structure": "a measured one from the Crystallography Open Database"}, "values": {"r²SCAN_gap_without_the_coupling_eV": 2.88, "r²SCAN_gap_with_the_coupling_eV": 2.88, "valence_top_at": "near k = (0.04, 0.5, 0.38)", "conduction_bottom_at": "near k = (0.54, 0.29, 0.08)", "valence_spin_splitting_meV": 0, "valence_spin_splitting_coefficient_α_eV_Å": 0, "conduction_spin_splitting_meV": 0, "conduction_spin_splitting_coefficient_α_eV_Å": 0}, "ground_state": {"method": "r²SCAN+rVV10", "program": "dft", "energy_above_hull_meV_per_atom": 193, "magnetic_order": "none"}, "notes_on_the_results": {"notes": ["Without the coupling, neither edge is a threefold level that lies clear of the other bands, so no split-off energy is given.", "The remaining notes are on the crystal's structure and ground state.", "Its volume ends 6% smaller than in the measured structure from which it began. The calculation leaves out thermal and zero-point expansion."]}, "run_times": {"this_property": ["r²SCAN single point, 2 runs (46 atoms): 7 s (24 k-points) and 15 s (100 k-points) on 16 vCPUs (AMD EPYC).", "r²SCAN single point with band energies, 3 runs (46 atoms, 24 k-points): from 11 s (bands at 47 k-points) to 12 s (bands at 30 k-points) on 16 vCPUs (AMD EPYC), summing to 35 s.", "r²SCAN+SOC single point with band energies (46 atoms, 24 k-points, with a search for the band edges over many further k-points): 17 s on 16 vCPUs (AMD EPYC).", "Together these used 20 vCPU-minutes."]}}